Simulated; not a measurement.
{"formula": "Ag2SbS3", "space_group": "Imm2", "property": "relaxed structure and formation energy", "method": {"name": "r²SCAN+rVV10", "program": "dft", "known_error": "On compounds with a large volume per atom in our tests, it missed measured formation enthalpies by 0.06 eV per atom and volumes by 1.7% on average. Its competing phases and elements may have used any of our builds. Put on one zero, their energies agreed within 0.13 meV per atom in nine of ten, but about one magnetic run in fifty ended in another state."}, "notes": ["A learned potential took the relaxation's first steps, and DFT finished it. No distortion of lower symmetry was looked for, except any that an order of spins or orbitals brings, so the crystal may be unstable against one.", "The values with spin–orbit coupling rest on a further run, with no atom moved. All the others leave it out.", "The hull is built from a list of measured and predicted phases of these elements, in the same method. Most of those were relaxed by a learned potential and then loosely by DFT, which in a few left the potential's cell as it was.", "In our tests the cohesive energies of 22 transition metals missed by 0.4 eV per atom on average, and a compound carries its elements' errors in proportion.", "The states at the Fermi level are averaged over about 0.1 eV.", "A label such as S1 counts that element's sites, in the structure's order.", "The formation energy is relative to fcc Ag, rhombohedral Sb and orthorhombic S₈.", "Our list of phases has no other structure of this formula, so none was compared."], "values": {"formation_energy_eV_per_atom": -0.152, "energy_above_hull_meV_per_atom": 61, "cohesive_energy_eV_per_atom": 3.21, "band_gap_eV": 0.0, "states_at_fermi_level_per_eV_per_atom": 0.24, "unenhanced_sommerfeld_coefficient_mJ_per_K2_per_mol_of_atoms": 0.56, "density_g_per_cm3": 5.24, "volume_Å3_per_atom": 22.89, "magnetic_order": "none", "formation_energy_with_spin_orbit_eV_per_atom": -0.147, "band_gap_with_spin_orbit_eV": 0.0, "states_at_fermi_level_with_spin_orbit_per_eV_per_atom": 0.24, "dimensions_of_bonding": 3, "is_polar": true, "nearest_neighbours_Å": {"Sb–S": 2.41, "Ag–S": 2.54}, "neighbours": {"Ag": "4 S (2 at 2.54, 1 at 2.58 and 1 at 2.62 Å) [AgS₄, with angles of 99, 104, 105 and 141°]", "Sb": "4 S (2 at 2.41 and 2 at 2.53 Å) [SbS₄, with angles of 102, 104 and 141°]", "S1": "2 Sb at 2.53 Å and 2 Ag at 2.62 Å", "S2": "1 Sb at 2.41 Å and 3 Ag (2 at 2.54 and 1 at 2.58 Å)"}, "shortest_distances_of_other_pairs_Å": {"Ag–Ag": 3.87, "Ag–Sb": 3.91}, "lowest_mixture_of_other_formulas": [{"formula": "AgSbS2", "space_group": "C2/c", "share_of_atoms": 0.444, "formation_energy_eV_per_atom": -0.26, "structure_is_from": "the Materials Project"}, {"formula": "Ag3SbS3", "space_group": "P2_1/c", "share_of_atoms": 0.389, "formation_energy_eV_per_atom": -0.21, "structure_is_from": "the Materials Project"}, {"formula": "AgS2", "space_group": "Pa-3", "share_of_atoms": 0.167, "formation_energy_eV_per_atom": -0.093, "structure_is_by_analogy": true}], "energy_above_that_mixture_meV_per_atom": 61}, "structure": {"cell": {"a": 4.773, "b": 12.04, "c": 4.78}, "sites": [["Ag", "4d", 0, 0.3287, 0], ["Sb", "2a", 0, 0, 0.0155], ["S", "2b", 0, 0.5, 0.338], ["S", "4d", 0, 0.1579, 0.3245]], "relaxed_in": "r²SCAN+rVV10", "before_relaxation": {"source": "a calculated one from the Alexandria database", "space_group": "Imm2", "cell": {"a": 4.575, "b": 12.003, "c": 5.489}, "sites": [["Ag", "4d", 0, 0.3358, 0], ["Sb", "2a", 0, 0, 0.0211], ["S", "2b", 0, 0.5, 0.318], ["S", "4d", 0, 0.1614, 0.2841]]}}, "notes_on_the_results": {"notes": ["Through its 4 S, Ag shares corners with 7 Ag (Ag–S–Ag 99 to 141°) and 5 Sb. Through its 4 S, Sb shares corners with 10 Ag and 2 Sb (Sb–S–Sb 141°).", "No lower state came from starting with parallel spins."]}, "run_times": {"relaxation_and_ground_state": ["The learned potential PET-MAD, first guess at the structure, which DFT may not use (6 atoms): 16 s on 4 vCPUs (AMD EPYC).", "r²SCAN+rVV10 single point, 5 runs (6 atoms): from 10 s to 32 s (both of those: 243 k-points, spin-polarised, light settings) on 4 vCPUs, summing to 87 s.", "r²SCAN+rVV10 relaxation, 2 runs (6 atoms, 256 k-points): 11 s (2 steps) and 29 s (8 steps) on 4 vCPUs (Intel Xeon 6975P-C).", "r²SCAN+rVV10 single point with band energies (6 atoms, 320 k-points, bands at 258 k-points): 48 s on 4 vCPUs (Intel Xeon Platinum 8124M).", "r²SCAN+rVV10 single point with density of states (6 atoms, 144 k-points, 1,152-point k-mesh for the density of states): 15 s on 4 vCPUs (Intel Xeon 6975P-C).", "r²SCAN+rVV10+SOC single point with density of states (6 atoms, 144 k-points, 1,152-point k-mesh for the density of states): 33 s on 16 vCPUs (Intel Xeon).", "Together these used 23 vCPU-minutes."]}}